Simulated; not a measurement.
{"formula": "LaAsO3", "space_group": "P2_1/m", "property": "relaxed structure and formation energy", "method": {"name": "r²SCAN", "program": "dft", "known_error": "On oxides and halides in our tests, it missed measured formation enthalpies by 0.07 eV per atom and volumes by 1% on average. Its competing phases and elements may have used any of our builds. Put on one zero, their energies agreed within 0.13 meV per atom in nine of ten, but about one magnetic run in fifty ended in another state."}, "notes": ["A learned potential took the relaxation's first steps, and DFT finished it. No distortion of lower symmetry was looked for, except any that an order of spins or orbitals brings, so the crystal may be unstable against one.", "The hull is built from a list of measured and predicted phases of these elements, in the same method. Most of those were relaxed by a learned potential and then loosely by DFT, which in a few left the potential's cell as it was.", "A label such as O1 counts that element's sites, in the structure's order.", "The formation energy is relative to double hcp La, black As (not its usual form) and O₂ molecules.", "The gap in r²SCAN is typically 20 to 30% too narrow, by our tests."], "values": {"formation_energy_eV_per_atom": -2.662, "energy_above_hull_meV_per_atom": 0, "cohesive_energy_eV_per_atom": 5.73, "band_gap_eV": 3.18, "gap_is_direct": true, "least_direct_gap_eV": 3.18, "density_g_per_cm3": 6.13, "volume_Å3_per_atom": 14.19, "magnetic_order": "none", "dimensions_of_bonding": 3, "is_polar": false, "nearest_neighbours_Å": {"As–O": 1.76, "La–O": 2.54}, "neighbours": {"La": "9 O at 2.54 to 2.88 Å and 2 As at 3.27 and 3.35 Å [2 more As at 3.50 Å]", "As": "3 O (1 at 1.76 and 2 at 1.77 Å) and 2 La at 3.27 and 3.35 Å", "O1": "1 As at 1.76 Å and 3 La (1 at 2.62 and 2 at 2.88 Å)", "O2": "1 As at 1.77 Å and 3 La (1 at 2.54, 1 at 2.56 and 1 at 2.66 Å)"}, "lowest_mixture_of_other_formulas": [{"formula": "LaAsO4", "space_group": "P2_1/c", "share_of_atoms": 0.48, "formation_energy_eV_per_atom": -2.608, "structure_is_from": "the Materials Project"}, {"formula": "La3O3(AsO4)", "space_group": "C2/m", "share_of_atoms": 0.44, "formation_energy_eV_per_atom": -3.129, "structure_is_by_analogy": true}, {"formula": "As", "share_of_atoms": 0.08}], "energy_above_that_mixture_meV_per_atom": -34}, "structure": {"cell": {"a": 4.444, "b": 5.321, "c": 6.231, "beta": 105.59}, "sites": [["La", "2e", 0.1629, 0.25, 0.2966], ["As", "2e", 0.4223, 0.25, 0.8532], ["O", "2e", 0.8272, 0.25, 0.8797], ["O", "4f", 0.3071, 0.0031, 0.6581]], "relaxed_in": "r²SCAN", "before_relaxation": {"source": "a calculated one from the Materials Project", "space_group": "P2_1/m", "cell": {"a": 4.434, "b": 5.323, "c": 6.222, "beta": 105.54}, "sites": [["La", "2e", 0.1632, 0.25, 0.2973], ["As", "2e", 0.422, 0.25, 0.8546], ["O", "2e", 0.8291, 0.25, 0.8804], ["O", "4f", 0.3073, 0.0027, 0.6581]]}}, "notes_on_the_results": {"notes": ["Through its 9 O, La shares edges with 8 La and 3 As, and corners with 2 La and 3 As. Through its 3 O, As shares edges with 3 La, and corners with 3 La.", "Another structure of this formula, one from Alexandria in space group P2_1/c, lies 4 meV per atom below the crystal, which counts as a tie, and its volume is about 7% larger.", "The relaxed crystal is itself among the listed phases, one from the Materials Project, and the Materials Project or the COD lists a sample in its space group.", "No moments survive from a start with parallel spins.", "The band gap is direct, at a point near k = (0.5, 0.21, −0.5). The valence bands are as high at the zone-boundary point k = (0.5, 0, −0.5), to within 0.01 eV. Here k is in the reciprocal axes of the conventional cell."]}, "run_times": {"relaxation_and_ground_state": ["r²SCAN single point, 2 runs (10 atoms): 8 s (60 k-points, spin-polarised) and 16 s (270 k-points) on 4 vCPUs (Intel Xeon 6975P-C).", "r²SCAN relaxation (10 atoms, 60 k-points, 6 steps): 10 s on 4 vCPUs (Intel Xeon 6975P-C).", "r²SCAN single point with band energies, 3 runs (10 atoms, 60 k-points): from 8 s (bands at 32 k-points) to 21 s (bands at 145 k-points) on 4 vCPUs (AMD EPYC), summing to 39 s.", "Together these used 4.9 vCPU-minutes."]}}